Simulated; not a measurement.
{"formula": "Mg2MnNpO8", "space_group": "Cmmm", "property": "relaxed structure and formation energy", "method": {"name": "r²SCAN", "program": "dft", "known_error": "On compounds of Pa to Cm in our tests, with or without rVV10, it missed over 50 measured formation enthalpies by 0.07 to 0.08 eV per atom and 147 volumes by 2.2% on average."}, "notes": ["A learned potential took the relaxation's first steps, and DFT finished it. No distortion of lower symmetry was looked for, except any that an order of spins or orbitals brings, so the crystal may be unstable against one.", "The values with spin–orbit coupling rest on a further run, with no atom moved and the spins started along c. All the others leave it out. With Pa to Cm we haven't tested the coupling's effect on the formation energy against measurement, and it can differ much between functionals and between programs.", "The hull is built from a list of measured and predicted phases of these elements, in the same method. Most of those were relaxed by a learned potential and then loosely by DFT, which in a few left the potential's cell as it was.", "In our tests the cohesive energies of 22 transition metals missed by 0.4 eV per atom on average, and a compound carries its elements' errors in proportion.", "In our tests the cohesive energies of Th to Cm missed by up to 1 eV per atom.", "A label such as O1 counts that element's sites, in the structure's order.", "Our list of phases has no other structure of this formula, so none was compared.", "Neptunium has no stable isotope, so this crystal is radioactive.", "r²SCAN can choose the wrong magnetic order, or give one to a crystal that really has none."], "caution": "Some of these results are doubtful; see the notes after them.", "values": {"formation_energy_eV_per_atom": -2.397, "energy_above_hull_meV_per_atom": 146, "cohesive_energy_eV_per_atom": 5.21, "band_gap_eV": 0.47, "gap_is_direct": false, "least_direct_gap_eV": 0.5, "density_g_per_cm3": 5.86, "volume_Å3_per_atom": 11.06, "magnetic_order": "ferromagnetic", "kind_of_order_is_decided_in_this_method": true, "net_moment_μB_per_formula_unit": 2.0, "formation_energy_with_spin_orbit_eV_per_atom": -2.431, "band_gap_with_spin_orbit_eV": 0.45, "dimensions_of_bonding": 3, "is_polar": false, "nearest_neighbours_Å": {"Mn–O": 1.78, "Np–O": 1.92, "Mg–O": 2.03}, "neighbours": {"Mg": "6 O (2 at 2.03, 2 at 2.08 and 2 at 2.09 Å) [MgO₆ octahedron, angles 76 to 98°]", "Mn": "6 O (2 at 1.78 and 4 at 1.92 Å) [MnO₆ octahedron, angles 81 to 99°]", "Np": "6 O (2 at 1.92 and 4 at 2.06 Å) [NpO₆ octahedron, angles 75 to 105°]", "O1": "1 Mn at 1.78 Å and 2 Mg at 2.03 Å", "O2": "1 Np at 1.92 Å and 2 Mg at 2.09 Å", "O3": "1 Mn at 1.92 Å, 1 Np at 2.06 Å and 1 Mg at 2.08 Å"}, "shortest_distances_of_other_pairs_Å": {"Mg–Mg": 2.91, "Mn–Np": 3.1, "Mg–Mn": 3.52, "Mg–Np": 3.6}, "lowest_mixture_of_other_formulas": [{"formula": "MgNpO4", "space_group": "Cmmm", "share_of_atoms": 0.5, "formation_energy_eV_per_atom": -3.034, "structure_is_by_analogy": true}, {"formula": "MgMnO3", "space_group": "R-3", "share_of_atoms": 0.417, "formation_energy_eV_per_atom": -2.455, "structure_is_from": "the Materials Project"}, {"formula": "O2", "space_group": "C2/m", "share_of_atoms": 0.083, "formation_energy_eV_per_atom": -0.028, "structure_is_from": "the Materials Project"}], "energy_above_that_mixture_meV_per_atom": 146}, "structure": {"cell": {"a": 6.411, "b": 6.675, "c": 6.201}, "sites": [["Mg", "4k", 0, 0, 0.2343], ["Mn", "2b", 0.5, 0, 0], ["Np", "2c", 0.5, 0, 0.5], ["O", "4g", 0.2221, 0, 0], ["O", "4h", 0.2012, 0, 0.5], ["O", "8n", 0, 0.3123, 0.2354]], "relaxed_in": "r²SCAN", "before_relaxation": {"source": "a calculated one from the Alexandria database", "space_group": "Cmmm", "cell": {"a": 6.529, "b": 6.798, "c": 6.27}, "sites": [["Mg", "4k", 0, 0, 0.2365], ["Mn", "2b", 0.5, 0, 0], ["Np", "2c", 0.5, 0, 0.5], ["O", "4g", 0.2162, 0, 0], ["O", "4h", 0.202, 0, 0.5], ["O", "8n", 0, 0.3129, 0.2388]]}}, "notes_on_the_results": {"notes": ["Through its 6 O, Mg shares edges with 2 Mg, and corners with 4 Mn and 4 Np. Through its 6 O, Mn shares edges with 2 Np, and corners with 8 Mg. Through its 6 O, Np shares edges with 2 Mn, and corners with 8 Mg.", "The formation energy is relative to hcp Mg, antiferromagnetic δ-Mn (lower in r²SCAN than its usual form), α-Np and O₂ molecules.", "The band gap is indirect, from a point near k = (0, 0.23, 0.5) to the zone-boundary point k = (0, 0, 0.5). At their nearest, the two edges' k-points lie 0.21 Å⁻¹ apart. Both edges of the gap belong to the majority spin. The least direct gap within one spin lies at the zone-boundary point k = (0, 0, 0.5). Here k is in the reciprocal axes of the conventional cell.", "Spin–orbit coupling changes the gap by at most a third, and on average narrows the direct gaps by under a third of the least one, so the bands are taken not to be inverted by it.", "Without a U, the gap in r²SCAN of a compound with moments on an open d shell can be several times too narrow."]}, "run_times": {"relaxation_and_ground_state": ["The learned potential PET-OMat, first guess at the structure, which DFT may not use (12 atoms): 8 s on 4 vCPUs (AMD EPYC).", "r²SCAN single point, 12 runs (12 atoms): from 17 s (150 k-points, light settings) to 67 s (300 k-points, spin-polarised) on 4 vCPUs (Intel Xeon), summing to 8.3 min.", "r²SCAN single point, 15 runs (spin-polarised): from 12 s (12 atoms, 72 k-points) to 2.5 min (48 atoms, 72 k-points) on 16 vCPUs, summing to 8.4 min.", "r²SCAN relaxation (12 atoms, 144 k-points, spin-polarised, 6 steps): 44 s on 16 vCPUs (Intel Xeon).", "r²SCAN relaxation (12 atoms, 150 k-points, 9 steps): 2.4 min on 4 vCPUs (Intel Xeon).", "r²SCAN single point with band energies, 3 runs (12 atoms, 288 k-points, spin-polarised): from 18 s (bands at 18 k-points) to 43 s (bands at 155 k-points) on 16 vCPUs (Intel Xeon), summing to 85 s.", "r²SCAN single point with band energies (12 atoms, 96 k-points, bands at 18 k-points, spin-polarised): 42 s on 4 vCPUs (Intel Xeon).", "r²SCAN+SOC single point with band energies, 2 runs (12 atoms, 96 k-points): 39 s (bands at 18 k-points) and 2.8 min (with a search for the band edges over many further k-points) on 16 vCPUs (Intel Xeon).", "Together these used 4.5 vCPU-hours."]}}